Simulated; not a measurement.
{"material": "amorphous SiO₂/largely crystalline HfO₂ with an oxide layer of 50% Sn and 50% Zr", "family": "dipole layers between amorphous silica and largely crystalline hafnia", "design": {"dopant": "Zr", "codopant": "Sn", "share": 50}, "added_cations_1e14_per_cm2": {"Sn": 3.63, "Zr": 3.63}, "method": "Learned potentials made this structure. NEP89 quenched the two films, and PET-MAD relaxed them, and then, with every mass set to 25 u, melted the middle of the stack at 5000 K, held it at 3200 K for 4.5 ps, cooled it to 1400 K in 9 ps and then to 100 K, and relaxed it. r²SCAN at 500 eV (PAW, Γ point, dipole correction) then relaxed it for up to 12 steps, towards 0.12 eV/Å. Atoms tagged 0 stayed where the potentials put them, and those tagged 2 moved as one body. The undoped stacks' and crystalline oxides' values were calculated beforehand in the DFT code, with the same PAW files. A threshold shift is the vacuum step of a blank, which is the same stack with a layer of HfO₂, less this stack's.", "check_against_measurements": "This method missed its check: for six elements, differences between mean shifts were 0.32 V off, where 0.25 was allowed and predicting no change gives 0.44. That supports a large change's direction, and not its size. The other quantities are unchecked. No measured shift was compared for Sn. No measured shift was compared for Zr.", "limits": "There is no silicon channel, gate metal or fixed charge, and the layer was put at the interface by hand. The potentials have no explicit long-range electrostatics. PET-MAD's energies favour large dipoles more than r²SCAN's do, so it probably exaggerates differences between layers. The slab's free faces can set its gap. The melt's height is fixed by an assumed volume for each oxide, which the added thickness mostly repeats.", "note": "This is one small glass. Its step scatters from glass to glass by 0.6 to 1.2 V, depending on the layer, so only the mean of many is a prediction. A state's shares are as the DFT code divides it among the atoms, and another division would give other shares.", "zero_of_the_shifts": "The blank only adds HfO₂ to HfO₂, which should shift nothing, yet its vacuum step lies 0.26 ± 0.05 V from that of the stack with no layer, for an unknown cause. So the zero of these shifts is unsure by about that much, and those from the blank were mostly more negative than the measured ones. This layer's mean shift is negative from the blank and positive from the stack with no layer, so the calculation doesn't show which way it moves a threshold.", "threshold_shift_of_all_cells_V": {"mean": -0.092, "standard_error": 0.066, "cells": 121, "mean_from_the_stack_with_no_layer": 0.193}, "r2SCAN": {"vacuum_step_hafnia_less_silica_eV": -1.237, "slab_gap_eV": 2.422, "highest_filled_state_shares": {"O": 0.96, "Si": 0.0, "Hf": 0.03, "Sn": 0.01, "Zr": 0.0}, "lowest_empty_state_shares": {"O": 0.55, "Si": 0.02, "Hf": 0.02, "Sn": 0.36, "Zr": 0.06}, "threshold_shift_V": -0.403, "largest_force_left_eV_per_angstrom": 0.86, "dopants": {"Sn": {"effective_coordination_number": 4.77, "oxygen_bond_angstrom": 2.04, "share_of_its_oxygens_on_Si": 0.33, "share_of_its_oxygens_on_Hf": 0.27}, "Zr": {"effective_coordination_number": 4.55, "oxygen_bond_angstrom": 2.031, "share_of_its_oxygens_on_Si": 0.53, "share_of_its_oxygens_on_Hf": 0.32}}, "Si_O_Si_bridges": 41, "oxygens_on_one_Si": 14, "O_O_bonds": 0}, "HSE06_on_that_structure": {"vacuum_step_hafnia_less_silica_eV": -1.325, "slab_gap_eV": 3.488}, "structure_from_the_learned_potentials": {"cell_angstrom": [10.5, 10.5, 29.0], "elements": "O O Si O Si O Si O O O O Si O Si O O Si O O O O O O Si O O O O Si O O O Si Si Si O O Si O O Si O Si O O Si Si O O Si O Si Si O Si Si O O O O O O O O O O O Si O O Si Si O O Hf Hf O O O Hf Hf O O O O Hf Hf O Hf O Hf Hf O O O O O O O Hf Hf O O O O O O O O O Hf Hf O O O Hf Hf O O Hf O Hf O O O O Hf O Hf Hf O Hf Hf O O O O O Hf O Hf O O O O O Sn O Sn O O O O O O Zr Sn O O Zr O O O Zr O Zr Sn O", "tags": "000011001110110101010000001100001000010110110011101011110100011001001010111221221112122122212111212211112111122112121222212221112221122212121221111111111111111111111111", "positions_angstrom": [[2.664, 7.051, 7.319], [5.564, 3.476, 7.79], [6.219, 0.589, 6.82], [2.446, 10.055, 8.73], [2.335, 2.908, 13.673], [8.587, 10.492, 9.589], [6.163, 3.412, 6.29], [1.375, 8.033, 5.286], [8.599, 9.477, 11.957], [6.765, 6.673, 9.917], [10.396, 7.401, 11.976], [8.824, 4.387, 7.108], [1.719, 1.41, 13.921], [8.516, 1.719, 14.887], [7.292, 1.156, 7.932], [0.976, 5.442, 10.618], [5.41, 6.345, 5.796], [4.14, 7.134, 9.632], [6.736, 7.254, 5.487], [0.374, 10.02, 10.304], [0.376, 8.959, 7.537], [8.032, 5.595, 7.788], [9.531, 3.603, 8.348], [0.558, 3.048, 8.37], [3.46, 4.846, 8.368], [6.916, 9.828, 6.086], [7.114, 3.14, 12.29], [6.318, 0.559, 10.68], [0.179, 8.973, 5.939], [4.008, 6.889, 5.102], [3.392, 2.081, 8.39], [5.607, 4.732, 5.472], [0.634, 3.966, 11.161], [7.649, 8.38, 6.278], [3.836, 6.4, 8.246], [9.908, 4.815, 5.967], [5.872, 1.86, 5.823], [9.449, 10.467, 10.93], [5.21, 6.528, 7.395], [1.301, 7.787, 9.676], [8.449, 2.769, 11.451], [7.77, 8.082, 7.888], [5.376, 7.069, 10.706], [9.372, 6.843, 9.639], [9.162, 8.438, 5.64], [3.307, 0.58, 7.768], [7.966, 6.805, 8.856], [9.535, 3.973, 11.479], [6.582, 5.275, 13.818], [0.934, 4.253, 5.862], [3.918, 2.983, 13.208], [4.21, 3.451, 8.654], [7.369, 1.055, 9.544], [9.89, 1.001, 15.299], [1.077, 9.243, 9.013], [0.813, 0.356, 14.796], [0.987, 2.714, 5.24], [4.66, 3.438, 10.227], [1.383, 4.032, 7.391], [1.86, 5.415, 5.228], [4.829, 0.07, 7.516], [1.008, 2.965, 9.912], [9.366, 1.404, 11.719], [2.594, 0.757, 6.313], [7.766, 3.491, 6.308], [9.047, 3.092, 14.174], [0.278, 0.039, 5.433], [2.464, 6.873, 5.699], [5.488, 8.451, 11.473], [0.528, 1.597, 7.622], [0.247, 6.877, 10.503], [1.073, 1.298, 6.092], [2.503, 6.792, 19.914], [1.596, 10.476, 16.145], [8.926, 5.357, 19.763], [2.547, 8.684, 23.477], [1.077, 8.687, 22.084], [9.336, 6.47, 14.467], [9.048, 8.695, 21.876], [2.549, 1.682, 23.477], [8.986, 8.8, 19.6], [10.309, 10.349, 20.284], [5.231, 1.699, 18.32], [1.402, 10.435, 23.898], [1.807, 8.603, 18.278], [2.548, 5.18, 23.474], [10.465, 3.433, 22.361], [2.407, 3.551, 20.105], [7.802, 5.186, 23.461], [3.846, 6.933, 23.847], [5.211, 6.934, 22.371], [3.739, 1.794, 19.68], [3.845, 10.433, 23.852], [7.413, 8.748, 18.133], [10.058, 3.446, 20.273], [4.897, 10.442, 20.249], [9.048, 1.684, 21.879], [2.502, 0.056, 19.667], [1.08, 5.183, 22.078], [5.209, 10.434, 22.374], [3.774, 5.125, 19.728], [7.108, 8.319, 13.722], [6.713, 7.061, 16.466], [10.429, 1.828, 18.3], [3.794, 8.688, 21.891], [7.202, 5.052, 18.874], [7.788, 7.129, 19.976], [4.933, 3.481, 20.276], [5.741, 10.319, 16.485], [6.324, 8.685, 22.078], [5.212, 3.433, 22.371], [1.057, 3.435, 18.67], [7.682, 2.518, 18.872], [6.326, 1.682, 22.085], [10.338, 6.961, 20.229], [10.467, 6.934, 22.36], [3.374, 8.707, 19.758], [9.099, 6.938, 23.829], [6.656, 10.432, 23.896], [7.801, 8.686, 23.463], [9.052, 5.186, 21.876], [6.32, 6.924, 18.527], [1.401, 3.434, 23.898], [9.097, 10.437, 23.84], [3.798, 1.681, 21.89], [4.862, 8.585, 18.45], [1.15, 0.145, 18.064], [4.917, 5.104, 17.938], [7.803, 1.683, 23.467], [10.463, 10.437, 22.364], [3.846, 3.43, 23.847], [6.048, 10.317, 18.527], [9.045, 1.518, 19.759], [6.326, 5.186, 22.077], [6.656, 3.438, 23.892], [1.404, 6.932, 23.892], [5.043, 6.74, 20.211], [9.096, 3.436, 23.832], [1.0, 6.762, 18.501], [3.798, 5.18, 21.891], [6.535, 3.481, 17.602], [1.08, 1.685, 22.082], [6.658, 6.936, 23.891], [7.686, 10.459, 19.849], [2.315, 5.101, 17.837], [2.252, 3.777, 15.041], [5.961, 6.97, 14.675], [7.782, 4.516, 16.491], [6.485, 9.908, 12.382], [7.846, 2.546, 9.964], [2.433, 2.012, 18.053], [4.187, 6.243, 15.158], [9.672, 7.458, 17.896], [5.025, 3.149, 16.002], [9.701, 9.934, 17.912], [5.275, 3.918, 12.038], [8.32, 4.824, 14.682], [1.481, 3.58, 12.456], [5.033, 5.852, 11.722], [5.673, 1.167, 15.158], [0.326, 9.524, 13.974], [10.318, 5.026, 18.323], [7.44, 1.98, 16.093], [3.674, 4.637, 16.186], [7.502, 0.801, 13.972], [9.412, 8.208, 13.462], [8.724, 8.648, 16.511], [5.092, 0.139, 13.563]]}, "structure_after_r2SCAN": {"cell_angstrom": [10.5, 10.5, 29.0], "elements": "O O Si O Si O Si O O O O Si O Si O O Si O O O O O O Si O O O O Si O O O Si Si Si O O Si O O Si O Si O O Si Si O O Si O Si Si O Si Si O O O O O O O O O O O Si O O Si Si O O Hf Hf O O O Hf Hf O O O O Hf Hf O Hf O Hf Hf O O O O O O O Hf Hf O O O O O O O O O Hf Hf O O O Hf Hf O O Hf O Hf O O O O Hf O Hf Hf O Hf Hf O O O O O Hf O Hf O O O O O Sn O Sn O O O O O O Zr Sn O O Zr O O O Zr O Zr Sn O", "tags": "000011001110110101010000001100001000010110110011101011110100011001001010111221221112122122212111212211112111122112121222212221112221122212121221111111111111111111111111", "positions_angstrom": [[2.664, 7.051, 7.319], [5.564, 3.476, 7.79], [6.219, 0.589, 6.82], [2.446, 10.055, 8.73], [2.404, 2.842, 13.528], [8.83, 10.625, 9.457], [6.163, 3.412, 6.29], [1.375, 8.033, 5.286], [8.752, 9.394, 11.723], [6.828, 6.743, 9.967], [10.589, 7.076, 11.864], [8.824, 4.387, 7.108], [1.909, 1.299, 13.64], [8.745, 1.7, 14.73], [7.292, 1.156, 7.932], [1.028, 5.276, 10.336], [5.41, 6.345, 5.796], [4.218, 7.146, 9.655], [6.736, 7.254, 5.487], [0.518, 9.918, 10.326], [0.376, 8.959, 7.537], [8.032, 5.595, 7.788], [9.531, 3.603, 8.348], [0.558, 3.048, 8.37], [3.46, 4.846, 8.368], [6.916, 9.828, 6.086], [7.186, 2.929, 12.335], [6.476, 0.278, 10.593], [0.179, 8.973, 5.939], [4.008, 6.889, 5.102], [3.392, 2.081, 8.39], [5.607, 4.732, 5.472], [0.657, 3.888, 11.083], [7.649, 8.38, 6.278], [3.836, 6.4, 8.246], [9.908, 4.815, 5.967], [5.872, 1.86, 5.823], [9.615, 10.487, 10.831], [5.21, 6.528, 7.395], [1.39, 7.701, 9.577], [8.513, 2.714, 11.448], [7.77, 8.082, 7.888], [5.415, 6.962, 10.764], [9.419, 6.844, 9.57], [9.162, 8.438, 5.64], [3.307, 0.58, 7.768], [7.986, 6.809, 8.838], [9.565, 3.949, 11.434], [7.019, 5.339, 13.348], [0.934, 4.253, 5.862], [3.987, 3.005, 13.111], [4.21, 3.451, 8.654], [7.472, 0.997, 9.509], [10.155, 0.988, 15.009], [1.129, 9.185, 8.978], [1.005, 0.242, 14.495], [0.987, 2.714, 5.24], [4.708, 3.355, 10.202], [1.383, 4.032, 7.391], [1.86, 5.415, 5.228], [4.829, 0.07, 7.516], [0.996, 2.813, 9.902], [9.484, 1.378, 11.686], [2.594, 0.757, 6.313], [7.766, 3.491, 6.308], [9.156, 3.2, 14.2], [0.278, 0.039, 5.433], [2.464, 6.873, 5.699], [5.642, 8.076, 11.997], [0.528, 1.597, 7.622], [0.344, 6.728, 10.312], [1.073, 1.298, 6.092], [2.781, 6.185, 19.484], [1.806, 10.101, 15.721], [9.249, 4.705, 19.334], [2.923, 8.031, 23.005], [1.453, 8.034, 21.611], [9.486, 6.656, 14.665], [9.424, 8.042, 21.404], [2.925, 1.029, 23.004], [9.286, 8.066, 19.242], [10.653, 9.655, 19.673], [5.46, 0.923, 17.609], [1.777, 9.782, 23.425], [2.05, 7.941, 17.76], [2.924, 4.527, 23.002], [10.841, 2.78, 21.889], [2.725, 2.866, 19.63], [8.178, 4.533, 22.989], [4.222, 6.28, 23.374], [5.587, 6.282, 21.899], [4.026, 1.101, 19.18], [4.221, 9.78, 23.38], [7.652, 7.929, 17.921], [10.428, 2.791, 19.789], [5.222, 9.848, 19.784], [9.424, 1.032, 21.407], [2.8, -0.637, 19.22], [1.456, 4.53, 21.606], [5.585, 9.781, 21.901], [3.994, 4.497, 19.313], [7.576, 8.369, 13.671], [7.024, 6.742, 15.789], [10.661, 1.151, 17.83], [4.17, 8.035, 21.418], [7.357, 4.35, 18.881], [8.12, 6.423, 19.694], [5.286, 2.811, 19.562], [6.719, 9.627, 16.123], [6.699, 8.033, 21.605], [5.588, 2.78, 21.898], [1.346, 2.763, 18.187], [7.882, 1.874, 18.658], [6.702, 1.03, 21.612], [10.681, 6.297, 19.774], [10.843, 6.282, 21.887], [3.698, 8.055, 19.307], [9.474, 6.285, 23.357], [7.031, 9.779, 23.423], [8.176, 8.033, 22.99], [9.427, 4.533, 21.404], [6.589, 6.187, 18.239], [1.777, 2.782, 23.425], [9.473, 9.784, 23.367], [4.173, 1.028, 21.418], [5.145, 7.969, 17.961], [1.393, -0.525, 17.656], [5.179, 4.732, 17.566], [8.179, 1.03, 22.994], [10.839, 9.784, 21.892], [4.222, 2.777, 23.374], [6.442, 9.624, 18.153], [9.349, 0.891, 19.344], [6.702, 4.533, 21.604], [7.032, 2.785, 23.42], [1.78, 6.279, 23.42], [5.322, 6.167, 19.784], [9.472, 2.783, 23.36], [1.305, 6.116, 18.055], [4.173, 4.527, 21.418], [6.627, 2.931, 17.584], [1.455, 1.032, 21.609], [7.033, 6.283, 23.418], [8.058, 9.784, 19.412], [2.662, 4.501, 17.491], [2.335, 3.605, 14.952], [6.075, 6.984, 13.977], [7.715, 4.386, 16.547], [6.741, 9.869, 12.377], [7.824, 2.498, 9.995], [2.68, 1.28, 17.642], [4.518, 6.026, 14.742], [9.832, 6.712, 17.548], [5.244, 2.792, 15.748], [9.849, 9.196, 17.107], [5.402, 3.773, 11.969], [8.311, 4.879, 14.799], [1.521, 3.599, 12.39], [5.036, 5.688, 11.67], [6.015, 0.759, 15.267], [0.454, 9.493, 13.588], [10.626, 4.361, 17.823], [7.718, 1.799, 16.0], [4.024, 4.358, 15.767], [7.728, 0.756, 13.825], [9.655, 8.145, 13.13], [8.734, 7.845, 16.236], [5.312, -0.097, 13.631]]}, "run_times": ["melt and quench of 2 cells with the learned potential PET-MAD, 64 runs (168 atoms): 2,034 to 7,077 s each on 4 vCPUs (AMD EPYC, Intel Xeon).", "r²SCAN relaxation, 127 runs (168 atoms): 129 to 1,223 s each on 16 vCPUs (AMD EPYC, Intel Xeon).", "HSE06 single point, 4 runs (168 atoms): 592 to 696 s each on 16 vCPUs (AMD EPYC, Intel Xeon)."]}